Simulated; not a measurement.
{"formula": "Pd8Cu2S", "space_group": "Immm", "property": "plasma frequency and Fermi velocity", "method": {"name": "r²SCAN", "program": "The DFT code and BoltzTraP2 26.3.1", "known_error": "In our tests on 28 metals, its plasma frequencies missed the measured ones by 13% in the median and were mostly too high, most of all in the magnets Fe and FeSn, at 1.7 and 2.6 times the measured."}, "notes": ["BoltzTraP2 interpolated the bands from 1513 irreducible k-points. The sums over the Fermi surface are at 300 K, without spin–orbit coupling. The plasma frequency is Drude's, unscreened. All electrons are taken to have one mean free path λ, which isn't calculated. Correlations that make electrons heavier are left out."], "structure": {"cell": {"a": 4.447, "b": 5.528, "c": 13.061}, "sites": [["Pd", "4g", 0, 0.2558, 0], ["Pd", "4i", 0, 0, 0.1883], ["Pd", "8l", 0, 0.2422, 0.3642], ["Cu", "4j", 0.5, 0, 0.3147], ["S", "2b", 0, 0.5, 0.5]], "relaxed_in": "r²SCAN", "starting_structure": "a calculated one from the Alexandria database"}, "values": {"plasma_frequency_eV": 3.45, "rms_fermi_velocity_1e5_m_per_s": 3.21, "resistivity_times_mean_free_path_1e-16_ohm_m2": 15.3, "lowest_plasma_frequency_eV": 3.16, "highest_plasma_frequency_eV": 3.76, "resistivity_times_mean_free_path_along_best_axis_1e-16_ohm_m2": 15.0, "resistivity_times_mean_free_path_along_worst_axis_1e-16_ohm_m2": 15.5}, "ground_state": {"method": "r²SCAN", "program": "dft", "energy_above_hull_meV_per_atom": 64, "magnetic_order": "none"}, "notes_on_the_results": {"notes": ["The plasma frequency is 3.76 eV along c, 3.42 along b and 3.16 along a, with a root mean square of 3.45. On their own k-mesh, these sums have 0.65 states per eV and atom at the Fermi level.", "The resistivity times λ is 15.0 × 10⁻¹⁶ Ω m² along c, 15.4 along a and 15.5 along b, with a harmonic mean of 15.3."]}, "run_times": {"this_property": ["r²SCAN single point with band energies, 8 runs (11 atoms, 320 k-points): from 10 s (bands at 93 k-points) to 59 s (bands at 598 k-points) on 16 vCPUs, summing to 4.1 min.", "BoltzTraP2, band interpolation and Boltzmann transport, 4 runs (11 atoms, 9 bands): from 5 s (93 irreducible k-points) to 14 s (1,513 irreducible k-points) on 4 vCPUs (AMD EPYC), summing to 31 s.", "Together these used 68 vCPU-minutes."]}}